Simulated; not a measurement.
{"formula": "YPdZn", "space_group": "Pnma", "property": "optical response and colour of a metal", "method": {"name": "r²SCAN", "program": "dft", "known_error": "In our tests on 21 metals, its reflectance near 633 nm missed the measured one by 4 percentage points in the median, but by 19 to 28 in copper, TiN and AuAl₂, and in an earlier test by 38 in VN."}, "notes": ["The spectrum is that of independent particles, without local fields or spin–orbit coupling. The free electrons' damping isn't calculated, but taken as 0.1 eV. The transitions between bands are smeared by 0.1 eV, and their lifetimes, which would smooth peaks and dips, are left out.", "A reflectance is a flat surface's at normal incidence, and the colour is that of its mirror reflection in daylight. They and ε are means over polarisations. The film is free-standing and has that mean ε, and the sunlight is AM1.5G. The sphere is far smaller than the wavelength, and a value for a range is a mean over photon energy.", "The lowest plasmon is taken as the first energy at which ε₁ rises through zero with an ε₂ under 2, or under 5 if that zero is sharp. The strongest peak of energy loss can lie far higher. Over 8 eV ε₁ often grazes zero, so the plasmon can be many eV wide, and another zero could have counted. Its energy hasn't been tested against measurement."], "structure": {"cell": {"a": 6.978, "b": 4.13, "c": 8.08}, "sites": [["Y", "4c", 0.0444, 0.25, 0.1908], ["Pd", "4c", 0.2549, 0.25, 0.8836], ["Zn", "4c", 0.1387, 0.25, 0.5656]], "relaxed_in": "r²SCAN", "starting_structure": "a calculated one from the Materials Project"}, "values": {"unscreened_plasma_energy_of_free_electrons_eV": 4.1, "least_unscreened_plasma_energy_over_polarisations_eV": 2.69, "polarisation_of_plasmon_and_onset": "along b", "lowest_plasmon_eV": 12.6, "interband_onset_eV": null, "reflectance_percent": {"450 nm": 49, "550 nm": 55, "633 nm": 60, "650 nm": 62}, "permittivity_at_633_nm": {"ε1": -6.8, "ε2": 14}, "interband_ε2": {"0.5 eV": 60, "0.75 eV": 54, "1 eV": 39, "1.25 eV": 34, "1.5 eV": 23, "2 eV": 13, "3 eV": 8.8, "5 eV": 5.5}, "plasmonic_quality_−ε1/ε2_at_633_nm": 0.49, "colour_CIELAB": {"L*": 79, "a*": 1, "b*": 7, "C*": 7}, "sunlight_absorbed_by_an_opaque_piece_percent": 38, "daylight_through_a_10_nm_film_percent": 33, "width_of_hyperbolic_range_eV": 0.0, "absorption_of_a_small_sphere_in_water_um2_per_um3": {"400 to 700 nm": 23, "700 to 1350 nm": 4.7}, "mean_interband_ε2_from_800_to_2500_nm": 41}, "ground_state": {"method": "r²SCAN", "program": "dft", "energy_above_hull_meV_per_atom": 0, "magnetic_order": "none"}, "notes_on_the_results": {"notes": ["The free electrons' plasma energy is 4.10 eV (4.1 along a, 5.1 along b and 2.7 along c). The plasmon is given for light polarised along b, where the crystal conducts best. That polarisation's ε₁ first rises through zero at 6.89 eV, but with an ε₂ of 3.5 that is too damped to count as a plasmon. With such a loss a zero counts only if its width is under a fifth of its energy, and this one's is 2.25 eV. The lowest zero that is sharp, or has little loss, is the plasmon at 12.60 eV.", "For light polarised along b, the ε₂ of the transitions between bands is already over 1 at 0.3 eV, the lowest energy that is looked at, so no onset is given. A clear window, in which it stays under 1 just above the plasmon, is looked for only where the plasmon lies under 5 eV.", "At 633 nm, depending on the polarisation, it reflects 62% along a, 63% along b and 55% along c, a contrast of 8 points.", "The absorption of a small sphere of it in water has no strong, clear peak between 0.5 and 5 eV, but rises to 93 μm² per μm³ by 5 eV. The sphere's plasmon needs ε₁ near −3.5 and a small ε₂.", "From 2.96 eV to 3.70 eV, ε₁ is negative for one polarisation and positive for another, and that is the widest of several such stretches. But to count as hyperbolic it has to be larger in size than ε₂ in both, and no such range is 0.05 eV wide. Within that stretch it comes nearest at 3.16 eV, where ε is 1.6 + 8.6i along a, −1.3 + 8.1i along b and −1.8 + 9.9i along c."]}, "run_times": {"this_property": ["r²SCAN single point with independent-particle optics (12 atoms, 270 k-points, 108 empty bands): 32 min on 4 vCPUs (AMD EPYC)."]}}